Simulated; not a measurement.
{"formula": "Cu3Al", "space_group": "P4/mmm", "property": "surface energy and work function", "of": {"face": "(1 1 0)", "termination": "half a plane of Cu, with CuAl at 1.29 Å beneath it as cut"}, "method": {"name": "r²SCAN on a slab", "program": "dft", "known_error": "In our r²SCAN tests, work functions were 0.2 eV too low on average and up to 0.7 (37 faces of 16 crystals), and five elements' mean surface energies within 21% of measurement; compounds' are untested."}, "notes": ["The surface stress is rough: in our test on one face of a metal, it went from 0.8 to 1.9 N/m with the mesh and the thickness.", "The cut leaves half of one plane on each side, and a face that ends in a whole plane can have very different values.", "The cut breaks 32.0 Cu–Al (2.57 to 2.58 Å) and 32.0 Cu–Cu (2.57 to 2.58 Å) bonds per nm², for the two new faces together.", "The slab is bare and stoichiometric. A learned potential (PET-OMat) chose its cut and starting positions, from which r²SCAN relaxed it. A reconstruction may have been missed, and no other thickness was tried."], "structure": {"cell": {"a": 3.629, "c": 3.667}, "sites": [["Cu", "1a", 0, 0, 0], ["Cu", "2e", 0, 0.5, 0.5], ["Al", "1c", 0.5, 0.5, 0]], "relaxed_in": "r²SCAN", "starting_structure": "a calculated one from the Alexandria database", "slab": {"atoms": 48, "thickness_A": 15.5, "surface_cell": {"a": 5.16, "b": 7.26, "gamma": 90.0}}}, "values": {"surface_energy_J_per_m2": 1.73, "work_function_eV": 4.57, "tensile_surface_stress_averaged_over_directions_N_per_m": 2.0, "outer_atoms_move_out_from_slab_middle_A": {"Cu": -0.23}}, "ground_state": {"method": "r²SCAN", "program": "dft", "energy_above_hull_meV_per_atom": 11, "magnetic_order": "none"}, "notes_on_the_results": {"notes": ["Another cut of this face gives 1.81 J/m², as the mean of its two sides.", "The remaining notes are on the crystal's structure and ground state.", "The crystal's structure is within 0.1 Å of space group Pm-3m.", "The crystal lies 11 meV per atom above another structure of this formula, one from the Materials Project in space group Pmmn."]}, "run_times": {"this_property": ["The learned potential PET-OMat, first guess at the structure, which DFT may not use (4 atoms): 15 s on 4 vCPUs (AMD EPYC).", "The learned potential PET-OMat, screening and relaxations of candidate slabs, 3 runs (at most 112 atoms): from 32 s (1 face) to 96 s (8 faces) on 16 vCPUs (AMD EPYC), summing to 2.8 min.", "r²SCAN relaxation in a fixed cell, 4 runs (cell with vacuum): from 17 s (16 atoms, 100 k-points, 4 steps) to 53 s (48 atoms, 35 k-points, 5 steps) on 16 vCPUs (AMD EPYC), summing to 2.4 min.", "r²SCAN single point, 4 runs: from 17 s (8 atoms, 2,288 k-points) to 83 s (48 atoms, 88 k-points, cell with vacuum) on 16 vCPUs (AMD EPYC), summing to 3.1 min.", "r²SCAN single point, 4 runs: from 13 s (4 atoms, 4,050 k-points) to 53 s (16 atoms, 225 k-points, cell with vacuum) on 4 vCPUs (AMD EPYC), summing to 2.5 min.", "Together these used 2.4 vCPU-hours.", "These runs were for 4 cuts of its faces together."]}}